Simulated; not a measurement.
{"formula": "Ba4AgI5", "space_group": "Immm", "property": "electric field gradients and quadrupole couplings", "method": {"name": "r²SCAN+rVV10", "program": "dft", "known_error": "In our tests on 74 crystals, none a known magnet or with a U, 83 quadrupole couplings lay typically 10% from the measured ones, but small ones can be far off, and in four salts with nearly degenerate d orbitals Fe's Mössbauer splittings were mostly 1.6 to 3 times too large."}, "notes": ["The gradients are for atoms at rest. Vzz is the tensor's principal value of largest size. A coupling is the size of eQVzz/h, for the isotope's tabulated quadrupole moment Q (Stone, IAEA, INDC(NDS)-0833, 2021). A site's number counts its element's sites in the structure's order.", "Spin–orbit coupling is left out, which can move the gradients at and beside I. In our tests it moved some heavy elements' by next to nothing, and Bi's in Bi₂Se₃ by over half.", "The gradients are those of the magnetic state, whose order, uneven filling of the orbitals or slight distortion can give a site a gradient or an asymmetry that the structure's symmetry forbids. Where it makes a site's atoms differ, the largest is given. An NQR line leaves out the hyperfine field of that order, which would split it.", "The remaining notes are on the crystal's structure and ground state.", "Without a U, r²SCAN+rVV10 can turn an insulating oxide or halide with moments into a metal.", "r²SCAN+rVV10 can give a metal moments that are too large, or that the real one lacks, and can choose the wrong order."], "structure": {"cell": {"a": 5.041, "b": 9.127, "c": 20.203}, "sites": [["Ag", "2a", 0, 0, 0], ["Ba", "4h", 0, 0.2647, 0.5], ["Ba", "4i", 0, 0, 0.1834], ["I", "2d", 0.5, 0, 0.5], ["I", "8l", 0, 0.2329, 0.3299]], "relaxed_in": "r²SCAN+rVV10", "starting_structure": "a calculated one from the Alexandria database"}, "values": {"sites": {"Ag": {"Vzz_1e21_V_per_m2": -10.8, "asymmetry": 0.71}, "Ba1": {"Vzz_1e21_V_per_m2": 1.96, "asymmetry": 0.6, "isotope": "137Ba", "quadrupole_coupling_size_MHz": 11.2, "highest_NQR_line_MHz": 5.92}, "Ba2": {"Vzz_1e21_V_per_m2": 1.28, "asymmetry": 0.7, "isotope": "137Ba", "quadrupole_coupling_size_MHz": 7.29, "highest_NQR_line_MHz": 3.93}, "I1": {"Vzz_1e21_V_per_m2": -12.5, "asymmetry": 0.21, "Vzz_axis": "along c", "isotope": "127I", "quadrupole_coupling_size_MHz": 207, "highest_NQR_line_MHz": 61.7}, "I2": {"Vzz_1e21_V_per_m2": 4.83, "asymmetry": 0.29, "Vzz_axis": "at 55° to its shortest bond (to Ba)", "isotope": "127I", "quadrupole_coupling_size_MHz": 80.4, "highest_NQR_line_MHz": 23.7}}}, "ground_state": {"method": "r²SCAN+rVV10", "program": "dft", "energy_above_hull_meV_per_atom": 77, "magnetic_order": "antiferromagnetic"}, "notes_on_the_results": {"notes": ["By Löwdin's projections, I1's p orbital along the axis of Vzz holds 1.87 electrons, and the two across it 1.74 each on average; I2's p orbital along the axis of Vzz holds 1.77 electrons, and the two across it 1.80 each on average. These counts move charge from anions to cations, so they compare only between sites with like neighbours, and to about 0.03 electron. In our tests an imbalance of under 0.2 electron followed the gradient poorly.", "At Ag, Ba1 and Ba2, a coarser mesh of k-points may change the gradient by up to a quarter, or by 0.04 × 10²¹ V/m² where it is small.", "The remaining notes are on the crystal's structure and ground state.", "The crystal's relaxation began in space group C2/m with 10 atoms in the primitive cell, and ended within 0.03 Å of the higher symmetry of space group Immm.", "Each spin is spread over several atoms or lies between them. The spin density's absolute value adds up to 1.84 μB per formula unit, and the moments within atomic spheres, without their signs, to 0.55. The state that counts as parallel spins has a net moment of 1.83 μB per formula unit."]}, "run_times": {"this_property": ["r²SCAN+rVV10 single point with electric field gradients, 2 runs (20 atoms, spin-polarised): 3.5 min (96 k-points) and 9.1 min (216 k-points) on 16 vCPUs (Intel Xeon).", "r²SCAN+rVV10 single point (20 atoms, 100 k-points, spin-polarised): 6.3 min on 16 vCPUs (Intel Xeon).", "Together these used 5.1 vCPU-hours."]}}